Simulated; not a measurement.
{"formula": "Y2Fe2Ga2C", "space_group": "C2/m", "property": "magnetic ordering temperature, exchange couplings and magnons", "method": {"name": "r²SCAN linear response, with a classical Monte Carlo", "program": "The DFT code and UppASD 6.0.2"}, "notes": ["These values belong to the calculated collinear order, which may well not be the real one, and another order would have others.", "The spins are turned slightly, with all the electrons free to relax, and the energy is mapped on E = −Σ J e·e over pairs of unit vectors, so a positive J favours parallel spins.", "The model leaves out anisotropy, which can hold a collinear order against a small gain.", "The Curie–Weiss temperature is much rougher than an ordering temperature, and can have the wrong sign where couplings compete.", "A coupling's neighbours are the number of such pairs that an atom of its first site has, on average.", "The remaining notes are on the crystal's structure and ground state.", "r²SCAN puts the magnetic metals Cr, Fe and Co too low in energy beside many of their compounds, so one that has been made can seem unstable, most of all where that element is among its competing phases.", "r²SCAN can give a metal moments that are too large, or that the real one lacks, and can choose the wrong order."], "caution": "Some of these results are doubtful; see the notes after them.", "structure": {"cell": {"a": 10.877, "b": 3.708, "c": 7.227, "beta": 126.04}, "sites": [["Y", "4i", 0.4369, 0, 0.7208], ["Fe", "4i", 0.1953, 0, 0.0696], ["Ga", "4i", 0.145, 0, 0.6748], ["C", "2a", 0, 0, 0]], "relaxed_in": "r²SCAN", "starting_structure": "a calculated one, made by putting other elements into a structure from the Materials Project or the Crystallography Open Database and relaxing it with the learned potential PET-OMat"}, "values": {"neel_temperature_K": null, "mean_field_temperature_K": null, "curie_weiss_temperature_K": 52, "model_keeps_the_order": false, "magnon_bandwidth_meV": null, "mean_spins_with_what_they_induce_μB": {"Fe": 2.19}, "chief_couplings": [{"pair": "Fe–Fe", "distance_Å": 2.7, "neighbours": 2, "spins": "parallel", "J_meV": 37.3}, {"pair": "Fe–Fe", "distance_Å": 3.71, "neighbours": 2, "spins": "parallel", "J_meV": 18.1}, {"pair": "Fe–Fe", "distance_Å": 3.75, "neighbours": 1, "spins": "opposed", "J_meV": -105.3}, {"pair": "Fe–Fe", "distance_Å": 5.27, "neighbours": 2, "spins": "opposed", "J_meV": 7.0}, {"pair": "Fe–Fe", "distance_Å": 5.75, "neighbours": 4, "spins": "opposed", "J_meV": 3.9}, {"pair": "Fe–Fe", "distance_Å": 5.9, "neighbours": 2, "spins": "parallel", "J_meV": 3.5}, {"pair": "Fe–Fe", "distance_Å": 5.9, "neighbours": 2, "spins": "parallel", "J_meV": 1.6}, {"pair": "Fe–Fe", "distance_Å": 6.68, "neighbours": 1, "spins": "opposed", "J_meV": -11.0}]}, "ground_state": {"method": "r²SCAN", "program": "dft", "energy_above_hull_meV_per_atom": 21, "magnetic_order": "antiferromagnetic"}, "notes_on_the_results": {"notes": ["In this calculation it is a metal. The moment on Ga (0.11 μB) counts as induced, and not as a spin. Induced moments are by Hirshfeld's partitioning.", "All of one atom's couplings add up to: Fe +195 meV. In such a sum each counts as positive where it favours this order. The model fades them out between 12 and 24 Å, and each sum is of the faded ones, though the chief couplings are given whole. In the model, parallel spins lie 91 meV per spin above this order, with the structure held.", "Cooled in UppASD, the model ends in a spiral or canted state, 1.4 meV per spin below this order. That gain is 1.4% of the cooled state's energy. In that state the Fe–Fe pairs at 3.75 Å that are opposed in this order have a mean cosine of −0.93, and the Fe–Fe pairs at 6.68 Å that are opposed in this order have a mean cosine of −0.37.", "In a classical Monte Carlo (UppASD) the cooled state orders at 320 K, against 766 K in mean field. Since that state isn't the collinear order that was calculated, neither of its temperatures is given as a value. Couplings from small turns may not hold so far from the calculated order, so they suggest only that turning some spins would lower it.", "The response is on a k-mesh of 378 points, with a smearing of 0.1 eV.", "A metal's distant couplings converge slowly. In our test on 142 metals of up to 16 atoms, by the force theorem, a k-mesh 1.5 times as fine, with the couplings faded out by 36 Å, changed the mean-field temperature by a median 1%. It changed those stiffnesses and magnon speeds that we would give as values by a median 3%, and one in ten by over 14%, and it reversed the order's stability against small turns in 9 of the metals."]}, "run_times": {"this_property": ["r²SCAN single point (14 atoms, 72 k-points, spin-polarised, light settings): 15 s on 4 vCPUs (AMD EPYC).", "r²SCAN single point with exchange couplings (14 atoms, 378 k-points, spin-polarised): 23 min on 16 vCPUs (Intel Xeon).", "UppASD, classical Heisenberg Monte Carlo temperature scan with the model's ground state (4 spins and 1,978 couplings per cell, supercells of some thousands of spins): 16 min on 2 vCPUs (AMD EPYC).", "Together these used 6.7 vCPU-hours."]}}